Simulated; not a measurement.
{"formula": "CaO", "space_group": "Fm-3m", "property": "point defect", "of": {"defect": "F on O's site"}, "method": {"name": "r²SCAN supercell at one k-point, searched from several starting structures in PBEsol, corrected for its size, and set against HSE06's band edges", "program": "VASP 6.6.1, with our DFT code for the band edges and the permittivity, and pydefect 0.10.1 for the correction", "known_error": "Twenty donors' levels were 0.15 eV from measured ones on average, but the seven deeper than 0.1 eV were 0.4 off and the worst 1.4; formation energies were 0.5 eV off for Schottky and Frenkel pairs, nearly all in halides, and a like calculation of neutral oxygen vacancies was 0.8 eV off."}, "notes": ["Charges from +1 to −1 were calculated, in a supercell of 54 atoms whose images lie 10.2 Å apart. There, at one mean-value k-point, away from Γ, VASP relaxed seven defect structures with PBEsol, and then, with r²SCAN, the best at each charge that the defect held. A relaxation stops, often at its first step in the second functional, once it is predicted to gain under 4 meV more in the first or 8 meV in the second, and that gain is counted. One that runs out of steps may have up to 50 meV left. The size correction (after Kumagai and Oba) uses a static permittivity of 14.0.", "A DX centre isn't ruled out, since the search has missed that deep state of charge −1 in other such donors. Only the nearest neighbours are listed, so longer bonds may be left out. HSE06 often makes so wide a gap too narrow, by a few tenths of an eV or, in the widest, by over 2 eV, so levels may lie further from one edge or both than is given, and one just inside the true gap may be missed. The edges' error also passes into the formation energies of charged states, and of those with a shallow or localised carrier.", "The remaining notes are on the crystal's structure and ground state.", "The gap in r²SCAN is typically 20 to 30% too narrow, by our tests."], "values": {"host_band_gap_eV": 5.31, "stable_charges": [1, 0], "further_charges_may_be_stable": true, "transition_levels": [{"charges": "+1/0", "above_valence_band_eV": 5.27, "below_conduction_band_eV": 0.04, "kind": "shallow donor"}], "formation_energy_with_fermi_level_at_valence_band_top_eV": {"+1": -3.79, "0": 1.49}, "formation_energy_with_fermi_level_in_mid_gap_eV": -1.13, "growth_for_these_energies": {"favours_the_defect": "most", "chemical_potentials_from_elements_at_0_K_eV": {"F": -6.37, "O": -6.44}, "in_equilibrium_with": ["elemental Ca", "solid CaF₂ from the Materials Project"]}}, "structure": {"cell": {"a": 4.795}, "sites": [["Ca", "4a", 0, 0, 0], ["O", "4b", 0.5, 0.5, 0.5]], "relaxed_in": "r²SCAN", "starting_structure": "a measured one from the Crystallography Open Database"}, "ground_state": {"method": "r²SCAN", "program": "our DFT code", "energy_above_hull_meV_per_atom": 0, "magnetic_order": "none"}, "notes_on_the_results": {"notes": ["Aligned by the mean electrostatic potential, HSE06's valence-band top lies 0.72 eV below r²SCAN's, and its conduction-band bottom 0.40 eV above r²SCAN's, whose gap is 4.19 eV with the supercell's settings. Unless it is said below, a deep level stays put while those edges move, so its depth changes by that edge's shift.", "The level (+1/0) is shallow: no deeper state of its electron was found by a search that began in PBEsol, and a hydrogen-like model with a calculated band mass of 0.56 free-electron masses binds it by roughly 0.039 eV.", "At a charge of +1, it has 6 Ca at 2.48 Å, where O had 6 Ca at 2.40 Å.", "F₂ and O₂ are taken as no richer than at 1000 K and 1 bar, and all else is at 0 K. With the Fermi level less than 3.79 eV above the valence-band top its energy is below zero, so it would form until it had pushed the Fermi level back."]}, "run_times": {"this_property": ["Our DFT code, r²SCAN single point (2 atoms, 7×7×7 k-mesh): 4 s on 4 vCPUs (Intel Xeon).", "Our DFT code, HSE06 single point (2 atoms, 6×6×6 k-mesh): 2 s on 16 vCPUs (Intel Xeon).", "Our DFT code, r²SCAN single point with band energies (2 atoms, 9×9×9 k-mesh, bands at 4 k-points): 4 s on 4 vCPUs (Intel Xeon).", "Our DFT code, r²SCAN DFPT Γ-point phonons, permittivity and Born charges with their ground state (2 atoms, 7×7×7 k-mesh, 7×7×7 k-mesh for the density and further k-points of its own for the field's response): 7 s on 4 vCPUs (Intel Xeon).", "pydefect, finite-size charge corrections, 6 runs: 2 to 3 s each on 4 vCPUs, summing to 13 s.", "Its runs, timed or not, include those on the perfect crystal, and any on an element, but not those behind its hull of competing phases."]}}